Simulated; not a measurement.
{"formula": "HoGa3", "space_group": "P6_3/mmc", "property": "relaxed structure and formation energy", "method": {"name": "r²SCAN", "program": "our DFT code", "known_error": "On compounds of trivalent lanthanides with 4f in the core in our tests, it missed measured volumes by 1.5% and five formation enthalpies by 0.1 eV per atom on average. Its competing phases and elements may have used any of our builds. Put on one zero, their energies agreed within 0.13 meV per atom in nine of ten, but about one magnetic run in fifty ended in another state."}, "notes": ["A learned potential took the relaxation's first steps, and DFT finished it. No distortion of lower symmetry was looked for, except any that an order of spins or orbitals brings, so the crystal may be unstable against one.", "The hull is built from a list of measured and predicted phases of these elements, in the same method. Most of those were relaxed by a learned potential and then loosely by DFT, which in a few left the potential's cell as it was.", "The states at the Fermi level are averaged over about 0.1 eV.", "A label such as Ho1 counts that element's sites, in the structure's order.", "A real form can lie above another if it is made at high pressure or temperature. DFT can also misrank two forms, as r²SCAN puts rutile above anatase, and hcp Co above bcc.", "Ho is calculated as trivalent, with its 4f electrons held in the core, so their moment and levels are left out. Its PAW file is pslibrary's, regenerated with an added f projector that was set by agreement with VASP.", "Holding 4f in the core leaves false steps in formation energy from one lanthanide to the next. The energy above the hull mostly cancels these steps. A frozen 4f shell overstates the lanthanides' contraction."], "structure": {"cell": {"a": 6.089, "c": 13.975}, "sites": [["Ho", "2b", 0, 0, 0.25], ["Ho", "4f", "1/3", "2/3", 0.0934], ["Ga", "6h", 0.5236, 0.0472, 0.25], ["Ga", "12k", 0.1685, 0.337, 0.5812]], "relaxed_in": "r²SCAN", "before_relaxation": {"source": "a measured one from the Crystallography Open Database", "space_group": "P6_3/mmc", "cell": {"a": 6.084, "c": 14.061}, "sites": [["Ho", "2b", 0, 0, 0.25], ["Ho", "4f", "1/3", "2/3", 0.0924], ["Ga", "6h", 0.5215, 0.043, 0.25], ["Ga", "12k", 0.1675, 0.335, 0.5809]]}}, "values": {"formation_energy_eV_per_atom": -0.562, "energy_above_hull_meV_per_atom": 13, "band_gap_eV": 0.0, "states_at_fermi_level_per_eV_per_atom": 0.34, "unenhanced_sommerfeld_coefficient_mJ_per_K2_per_mol_of_atoms": 0.81, "density_g_per_cm3": 8.31, "volume_Å3_per_atom": 18.7, "magnetic_order_without_4f_moments": "none", "dimensions_of_bonding": 3, "is_polar": false, "nearest_neighbours_Å": {"Ga–Ga": 2.61, "Ho–Ga": 2.95}, "neighbours": {"Ho1": "12 Ga (6 at 2.95 and 6 at 3.05 Å) [anticuboctahedron]", "Ho2": "12 Ga (3 at 2.97, 3 at 3.00 and 6 at 3.05 Å) [cuboctahedron]", "Ga1": "6 Ga (2 at 2.61 and 4 at 2.87 Å) and 4 Ho (2 at 2.97 and 2 at 3.05 Å)", "Ga2": "8 Ga at 2.87 to 3.08 Å and 4 Ho (1 at 2.95, 1 at 3.00 and 2 at 3.05 Å) [cuboctahedron]"}, "lowest_mixture_of_other_formulas": [{"formula": "HoGa2", "space_group": "P6/mmm", "share_of_atoms": 0.562, "formation_energy_eV_per_atom": -0.751, "structure_is_from": "the Materials Project"}, {"formula": "HoGa6", "space_group": "P4/nbm", "share_of_atoms": 0.438, "formation_energy_eV_per_atom": -0.336, "structure_is_from": "the Materials Project"}], "energy_above_that_mixture_meV_per_atom": 7}, "measured": ["Measured at an unlisted temperature: a = 6.084 Å and c = 14.061 Å (Carnasciali et al., Journal of the Less-Common Metals 81, 115, 1981; COD 1523373). The relaxed volume is 0.5% smaller. In the measured cell, the relaxed fractional coordinates put every atom within 0.03 Å of its measured place.", "Measured on Ga3Ho (δ, β-PuAl3 type, P63/mmc): density 8.26 g/cm³ (X-ray diffraction).", "Measured: volume 18.78 Å³/atom (diffraction)."], "notes_on_the_results": {"notes": ["The formation energy is relative to hcp Ho (taken without spin, though weak 5d moments would lower that metal by about 20 meV per atom in r²SCAN with 4f frozen) and α-Ga.", "The crystal lies 13 meV per atom above another structure of this formula, one from the Materials Project in space group P6_3/mmc too but with its atoms arranged differently. That structure has a formation energy of −0.575 eV per atom and 18.8 Å³ per atom, and is listed with 8 atoms in its primitive cell. On its own mesh of k-points, that structure's gap is zero in r²SCAN.", "The relaxed crystal is itself among the listed phases, one from the Materials Project, and the Materials Project or the COD lists a sample in its space group.", "No moments survive from a start with parallel spins."]}, "run_times": {"relaxation_and_ground_state": ["The learned potential PET-OMat, first guess at the structure, which DFT may not use (24 atoms): 10 s on 4 vCPUs (AMD EPYC).", "Our DFT code, r²SCAN single point, 2 runs (24 atoms): 12 s (108 k-points, light settings) and 23 s (32 k-points, spin-polarised) on 4 vCPUs (AMD EPYC).", "Our DFT code, r²SCAN single point, 2 runs (24 atoms): 8 s (108 k-points, spin-polarised, light settings) and 17 s (256 k-points) on 16 vCPUs (AMD EPYC).", "Our DFT code, r²SCAN relaxation (24 atoms, 108 k-points, 6 steps): 19 s on 16 vCPUs (AMD EPYC).", "Our DFT code, r²SCAN single point with band energies (24 atoms, 147 k-points, bands at 72 k-points): 26 s on 16 vCPUs (AMD EPYC).", "Together these used 22 vCPU-minutes."]}}